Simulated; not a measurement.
{"formula": "LaRh3BAs", "space_group": "Cmcm", "property": "optical response and colour of a metal", "method": {"name": "r²SCAN", "program": "dft", "known_error": "In our tests on 21 metals, its reflectance near 633 nm missed the measured one by 4 percentage points in the median, but by 19 to 28 in copper, TiN and AuAl₂, and in an earlier test by 38 in VN."}, "notes": ["The spectrum is that of independent particles, without local fields or spin–orbit coupling. The free electrons' damping isn't calculated, but taken as 0.1 eV. The transitions between bands are smeared by 0.1 eV, and their lifetimes, which would smooth peaks and dips, are left out.", "A reflectance is a flat surface's at normal incidence, and the colour is that of its mirror reflection in daylight. They and ε are means over polarisations. The film is free-standing and has that mean ε, and the sunlight is AM1.5G. The sphere is far smaller than the wavelength, and a value for a range is a mean over photon energy.", "r²SCAN misplaces the f levels of La, so the transitions from or to them are unreliable.", "The lowest plasmon is taken as the first energy at which ε₁ rises through zero with an ε₂ under 2, or under 5 if that zero is sharp. The strongest peak of energy loss can lie far higher. Over 8 eV ε₁ often grazes zero, so the plasmon can be many eV wide, and another zero could have counted. Its energy hasn't been tested against measurement."], "values": {"unscreened_plasma_energy_of_free_electrons_eV": 2.4, "least_unscreened_plasma_energy_over_polarisations_eV": 2.3, "polarisation_of_plasmon_and_onset": "none, as they are those of the mean ε", "lowest_plasmon_eV": 12.8, "interband_onset_eV": null, "reflectance_percent": {"450 nm": 45, "550 nm": 47, "633 nm": 49, "650 nm": 50}, "permittivity_at_633_nm": {"ε1": 5.5, "ε2": 19}, "interband_ε2": {"0.5 eV": 31, "0.75 eV": 28, "1 eV": 24, "1.25 eV": 22, "1.5 eV": 18, "2 eV": 18, "3 eV": 14, "5 eV": 8.0}, "colour_CIELAB": {"L*": 74, "a*": 1, "b*": 2, "C*": 2}, "sunlight_absorbed_by_an_opaque_piece_percent": 51, "daylight_through_a_10_nm_film_percent": 26, "width_of_hyperbolic_range_eV": 0.0, "absorption_of_a_small_sphere_in_water_um2_per_um3": {"400 to 700 nm": 13, "700 to 1350 nm": 4.9}, "mean_interband_ε2_from_800_to_2500_nm": 25}, "structure": {"cell": {"a": 5.73, "b": 12.192, "c": 5.819}, "sites": [["La", "4c", 0, 0.2414, 0.25], ["Rh", "4c", 0, 0.6877, 0.25], ["Rh", "8e", 0.2514, 0, 0], ["B", "4c", 0, 0.519, 0.25], ["As", "4c", 0, 0.8827, 0.25]], "relaxed_in": "r²SCAN", "starting_structure": "a calculated one from the Alexandria database"}, "ground_state": {"method": "r²SCAN", "program": "dft", "energy_above_hull_meV_per_atom": 70, "magnetic_order": "none"}, "notes_on_the_results": {"notes": ["The free electrons' plasma energy is 2.40 eV (2.5 along a, 2.4 along b and 2.3 along c). The mean ε₁ first rises through zero at 0.39 eV, but with an ε₂ of 38 that is too damped to count as a plasmon. The lowest zero that is sharp, or has little loss, is the plasmon at 12.80 eV.", "The mean ε₂ of the transitions between bands is already over 1 at 0.3 eV, the lowest energy that is looked at, so no onset is given. A clear window, in which it stays under 1 just above the plasmon, is looked for only where the plasmon lies under 5 eV.", "At 633 nm, depending on the polarisation, it reflects 50% along a, 51% along b and 45% along c, a contrast of 6 points.", "The absorption of a small sphere of it in water has no strong, clear peak between 0.5 and 5 eV, but rises to 54 μm² per μm³ by 5 eV. The sphere's plasmon needs ε₁ near −3.5 and a small ε₂.", "From 5.25 eV to 6.04 eV, ε₁ is negative for one polarisation and positive for another, and that is the widest of several such stretches. But to count as hyperbolic it has to be larger in size than ε₂ in both, and no such range is 0.05 eV wide. Within that stretch it comes nearest at 5.80 eV, where ε is −0.79 + 7.6i along a, 0.42 + 7.2i along b and 0.90 + 8.4i along c."]}, "run_times": {"this_property": ["r²SCAN single point with independent-particle optics (12 atoms, 288 k-points, 196 bands, k·p interpolation between the k-points): 3.8 min on 4 vCPUs (Intel Xeon)."]}}